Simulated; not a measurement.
{"material": "amorphous SiO₂/largely crystalline HfO₂ with an oxide layer of 75% Mo and 25% La", "family": "dipole layers between amorphous silica and largely crystalline hafnia", "design": {"dopant": "Mo", "codopant": "La", "share": 25}, "added_cations_1e14_per_cm2": {"La": 1.81, "Mo": 5.44}, "method": "Learned potentials made this structure. NEP89 quenched the two films, and PET-MAD relaxed them, and then, with every mass set to 25 u, melted the middle of the stack at 5000 K, held it at 3200 K for 4.5 ps, cooled it to 1400 K in 9 ps and then to 100 K, and relaxed it. r²SCAN at 500 eV (PAW, Γ point, dipole correction) then relaxed it for up to 12 steps, towards 0.12 eV/Å. Atoms tagged 0 stayed where the potentials put them, and those tagged 2 moved as one body. The undoped stacks' and crystalline oxides' values were calculated beforehand in the DFT code, with the same PAW files. A threshold shift is the vacuum step of a blank, which is the same stack with a layer of HfO₂, less this stack's.", "check_against_measurements": "This method missed its check: for six elements, differences between mean shifts were 0.32 V off, where 0.25 was allowed and predicting no change gives 0.44. That supports a large change's direction, and not its size. The other quantities are unchecked. No measured shift was compared for Mo.", "limits": "There is no silicon channel, gate metal or fixed charge, and the layer was put at the interface by hand. The potentials have no explicit long-range electrostatics. PET-MAD's energies favour large dipoles more than r²SCAN's do, so it probably exaggerates differences between layers. The slab's free faces can set its gap. The melt's height is fixed by an assumed volume for each oxide, which the added thickness mostly repeats.", "note": "This is one small glass. Its step scatters from glass to glass by 0.6 to 1.2 V, depending on the layer, so only the mean of many is a prediction. A state's shares are as the DFT code divides it among the atoms, and another division would give other shares.", "zero_of_the_shifts": "The blank only adds HfO₂ to HfO₂, which should shift nothing, yet its vacuum step lies 0.26 ± 0.05 V from that of the stack with no layer, for an unknown cause. So the zero of these shifts is unsure by about that much, and those from the blank were mostly more negative than the measured ones.", "threshold_shift_of_all_cells_V": {"mean": -0.326, "standard_error": 0.084, "cells": 125, "mean_from_the_stack_with_no_layer": -0.053}, "r2SCAN": {"vacuum_step_hafnia_less_silica_eV": -0.301, "slab_gap_eV": 2.325, "highest_filled_state_shares": {"O": 0.94, "Si": 0.0, "Hf": 0.06, "Mo": 0.0, "La": 0.0}, "lowest_empty_state_shares": {"O": 0.41, "Si": 0.0, "Hf": 0.01, "Mo": 0.56, "La": 0.01}, "threshold_shift_V": -1.088, "largest_force_left_eV_per_angstrom": 0.111, "dopants": {"La": {"effective_coordination_number": 4.63, "oxygen_bond_angstrom": 2.386, "share_of_its_oxygens_on_Si": 0.17, "share_of_its_oxygens_on_Hf": 0.25}, "Mo": {"effective_coordination_number": 3.88, "oxygen_bond_angstrom": 1.772, "share_of_its_oxygens_on_Si": 0.09, "share_of_its_oxygens_on_Hf": 0.39}}, "Si_O_Si_bridges": 46, "oxygens_on_one_Si": 4, "O_O_bonds": 0}, "structure_from_the_learned_potentials": {"cell_angstrom": [10.5, 10.5, 30.0], "elements": "O O O Si O O Si Si O O O O O O Si O O Si Si O O O Si O O Si Si Si Si O O O Si Si O O O O O O O O O Si O Si O O O O O O Si Si Si O Si O Si O Si O O Si O Si Si O O O O O O O Hf O O O Hf O O O Hf O O O O Hf Hf Hf O Hf Hf Hf O Hf Hf O Hf O Hf Hf O O O Hf Hf O O O O O Hf O O O Hf O O O Hf Hf O Hf O Hf Hf O O O O O O O O O Hf O O O O O O O Mo Mo O O O O La O O Mo La Mo O O O Mo O O O O O Mo O O O O O O O", "tags": "00101011101100111000011000001111010101111000110011001100011111110000110021212221121112122211212111211121221221111212221222212111111222112222121211111111111111111111111111111", "positions_angstrom": [[1.993, 1.491, 8.613], [4.124, 2.274, 7.216], [1.755, 9.56, 11.916], [9.264, 4.665, 5.692], [8.972, 8.962, 9.756], [5.684, 2.677, 5.185], [4.597, 9.647, 9.174], [3.607, 3.429, 11.096], [8.109, 0.877, 10.031], [8.797, 4.752, 7.246], [4.815, 8.848, 11.952], [0.939, 5.807, 9.568], [2.145, 7.383, 7.676], [10.11, 0.345, 8.368], [6.245, 4.827, 10.663], [7.134, 8.778, 11.439], [3.574, 3.362, 9.486], [0.971, 0.713, 7.606], [4.201, 2.12, 5.61], [4.209, 0.537, 5.248], [8.827, 8.846, 5.701], [3.225, 2.091, 11.926], [8.712, 10.323, 8.939], [0.707, 1.694, 6.323], [6.186, 9.282, 5.681], [2.077, 8.446, 6.443], [9.853, 7.606, 6.011], [4.667, 9.713, 6.069], [5.989, 9.912, 11.534], [3.105, 7.376, 10.886], [7.69, 4.693, 11.463], [6.64, 4.582, 9.079], [0.854, 7.152, 8.641], [8.971, 3.72, 11.023], [7.365, 2.613, 7.315], [5.192, 3.78, 11.336], [4.688, 10.034, 7.657], [3.079, 9.743, 9.706], [1.074, 6.474, 12.294], [0.911, 8.327, 9.759], [3.497, 0.128, 13.631], [10.065, 7.369, 7.638], [2.804, 2.816, 5.037], [7.881, 3.848, 8.233], [5.497, 0.09, 10.134], [8.186, 0.971, 11.659], [1.689, 9.894, 7.048], [1.978, 3.761, 7.314], [10.371, 4.349, 11.424], [5.608, 6.251, 11.094], [3.549, 8.567, 5.768], [7.71, 10.076, 7.705], [10.365, 7.077, 13.215], [1.139, 5.351, 11.147], [2.926, 2.761, 8.183], [8.186, 3.61, 5.019], [1.425, 3.113, 5.929], [5.124, 8.124, 9.412], [8.737, 8.841, 11.351], [9.155, 10.246, 12.13], [4.721, 7.57, 10.891], [8.67, 2.463, 12.046], [6.694, 0.672, 12.306], [2.207, 8.724, 10.609], [9.304, 6.249, 5.275], [7.235, 2.443, 5.693], [7.643, 9.903, 6.094], [7.726, 0.898, 5.402], [8.872, 3.396, 9.451], [2.53, 4.578, 11.442], [0.268, 4.088, 5.358], [0.856, 7.983, 5.46], [8.326, 4.834, 24.929], [9.519, 8.293, 21.33], [1.782, 3.081, 24.553], [0.132, 1.513, 17.247], [8.324, 1.335, 24.925], [0.311, 10.082, 23.168], [9.697, 8.332, 23.454], [4.068, 1.491, 21.314], [7.065, 6.163, 15.653], [0.309, 3.084, 23.166], [5.605, 8.388, 19.675], [0.773, 8.822, 17.455], [9.526, 4.73, 21.348], [3.034, 10.089, 22.97], [4.337, 8.19, 21.34], [1.783, 10.082, 24.555], [1.783, 6.581, 24.549], [7.034, 6.582, 24.557], [9.386, 1.26, 21.202], [3.016, 3.246, 20.91], [4.449, 8.334, 23.451], [2.686, 8.96, 18.257], [3.077, 8.334, 24.921], [8.328, 9.922, 20.875], [8.183, 6.468, 20.749], [6.502, 2.607, 20.353], [7.03, 3.081, 24.554], [9.575, 5.94, 14.018], [8.36, 3.077, 20.798], [0.411, 4.64, 19.613], [0.634, 1.333, 24.981], [3.911, 7.361, 19.045], [3.077, 4.831, 24.919], [9.697, 1.332, 23.454], [0.304, 1.179, 19.271], [5.886, 8.336, 24.981], [5.559, 3.081, 23.163], [1.866, 0.084, 19.176], [7.756, 8.229, 19.729], [9.448, 10.149, 19.191], [5.11, 1.203, 19.638], [3.036, 6.584, 22.965], [4.581, 8.239, 14.704], [5.562, 6.584, 23.167], [4.444, 1.331, 23.454], [0.636, 4.835, 24.979], [2.952, 7.283, 16.73], [8.285, 10.082, 22.97], [7.032, 10.082, 24.553], [9.695, 4.833, 23.454], [8.327, 8.332, 24.927], [5.666, 4.568, 19.626], [0.636, 8.33, 24.98], [2.917, 6.748, 20.764], [10.163, 8.226, 18.98], [0.949, 0.981, 13.874], [1.526, 7.919, 19.848], [5.708, 0.23, 15.488], [8.958, 7.833, 17.225], [8.284, 6.582, 22.971], [0.311, 6.582, 23.159], [5.885, 4.832, 24.978], [4.43, 9.947, 18.833], [2.258, 5.343, 18.772], [4.448, 4.832, 23.449], [5.883, 1.332, 24.98], [3.03, 3.078, 22.966], [3.076, 1.334, 24.929], [4.31, 4.88, 21.198], [8.281, 3.086, 22.969], [1.334, 2.749, 20.036], [5.563, 10.083, 23.161], [1.792, 0.879, 12.37], [9.791, 3.116, 16.778], [9.994, 3.269, 15.063], [7.652, 4.717, 19.772], [2.988, 4.596, 16.116], [9.542, 2.976, 19.16], [7.992, 4.524, 14.258], [6.249, 2.876, 14.963], [5.115, 5.264, 17.835], [7.412, 7.76, 16.34], [10.238, 9.798, 15.578], [4.137, 9.835, 15.04], [2.957, 9.965, 16.372], [9.749, 6.309, 19.372], [7.78, 8.896, 15.072], [6.709, 1.641, 16.107], [9.346, 7.56, 12.015], [6.422, 10.274, 20.432], [8.332, 1.007, 15.868], [6.165, 8.284, 17.496], [6.106, 1.683, 17.773], [3.372, 5.686, 17.344], [1.733, 5.047, 21.116], [0.323, 8.293, 14.138], [0.194, 4.47, 17.44], [0.71, 1.514, 11.242], [4.186, 3.054, 19.266], [6.165, 6.482, 20.348], [8.036, 3.452, 16.803]]}, "structure_after_r2SCAN": {"cell_angstrom": [10.5, 10.5, 30.0], "elements": "O O O Si O O Si Si O O O O O O Si O O Si Si O O O Si O O Si Si Si Si O O O Si Si O O O O O O O O O Si O Si O O O O O O Si Si Si O Si O Si O Si O O Si O Si Si O O O O O O O Hf O O O Hf O O O Hf O O O O Hf Hf Hf O Hf Hf Hf O Hf Hf O Hf O Hf Hf O O O Hf Hf O O O O O Hf O O O Hf O O O Hf Hf O Hf O Hf Hf O O O O O O O O O Hf O O O O O O O Mo Mo O O O O La O O Mo La Mo O O O Mo O O O O O Mo O O O O O O O", "tags": "00101011101100111000011000001111010101111000110011001100011111110000110021212221121112122211212111211121221221111212221222212111111222112222121211111111111111111111111111111", "positions_angstrom": [[1.993, 1.491, 8.613], [4.124, 2.274, 7.216], [1.838, 9.535, 11.928], [9.264, 4.665, 5.692], [8.97, 8.951, 9.745], [5.684, 2.677, 5.185], [4.618, 9.634, 9.172], [3.637, 3.407, 11.089], [8.109, 0.872, 10.027], [8.797, 4.752, 7.246], [4.844, 8.803, 11.938], [0.943, 5.802, 9.557], [2.145, 7.383, 7.676], [10.11, 0.345, 8.368], [6.27, 4.814, 10.658], [7.17, 8.749, 11.461], [3.594, 3.349, 9.478], [0.971, 0.713, 7.606], [4.201, 2.12, 5.61], [4.209, 0.537, 5.248], [8.827, 8.846, 5.701], [3.299, 2.066, 11.927], [8.713, 10.32, 8.939], [0.707, 1.694, 6.323], [6.186, 9.282, 5.681], [2.077, 8.446, 6.443], [9.853, 7.606, 6.011], [4.667, 9.713, 6.069], [6.016, 9.874, 11.542], [3.125, 7.348, 10.837], [7.71, 4.68, 11.456], [6.652, 4.586, 9.069], [0.854, 7.152, 8.641], [8.982, 3.707, 11.014], [7.365, 2.613, 7.315], [5.219, 3.765, 11.317], [4.688, 10.034, 7.657], [3.096, 9.724, 9.69], [1.124, 6.459, 12.269], [0.919, 8.326, 9.763], [3.662, 0.118, 13.617], [10.065, 7.369, 7.638], [2.804, 2.816, 5.037], [7.881, 3.848, 8.233], [5.519, 0.061, 10.145], [8.197, 0.957, 11.654], [1.689, 9.894, 7.048], [1.978, 3.761, 7.314], [10.381, 4.338, 11.409], [5.629, 6.235, 11.068], [3.549, 8.567, 5.768], [7.71, 10.076, 7.705], [10.429, 7.074, 13.198], [1.157, 5.329, 11.132], [2.926, 2.761, 8.183], [8.186, 3.61, 5.019], [1.425, 3.113, 5.929], [5.146, 8.11, 9.391], [8.77, 8.832, 11.348], [9.186, 10.243, 12.105], [4.737, 7.544, 10.866], [8.69, 2.448, 12.034], [6.717, 0.639, 12.312], [2.232, 8.705, 10.6], [9.304, 6.249, 5.275], [7.235, 2.443, 5.693], [7.643, 9.903, 6.094], [7.726, 0.898, 5.402], [8.878, 3.384, 9.44], [2.537, 4.537, 11.419], [0.268, 4.088, 5.358], [0.856, 7.983, 5.46], [8.449, 4.792, 24.924], [9.648, 8.256, 21.32], [1.905, 3.039, 24.548], [0.274, 1.474, 17.24], [8.447, 1.293, 24.92], [0.434, 10.041, 23.163], [9.82, 8.29, 23.45], [4.19, 1.448, 21.308], [7.154, 6.16, 15.633], [0.432, 3.042, 23.161], [5.74, 8.352, 19.679], [0.901, 8.767, 17.459], [9.654, 4.681, 21.339], [3.156, 10.047, 22.965], [4.474, 8.15, 21.335], [1.906, 10.04, 24.551], [1.906, 6.539, 24.544], [7.156, 6.54, 24.552], [9.522, 1.22, 21.191], [3.138, 3.205, 20.904], [4.572, 8.292, 23.447], [2.817, 8.92, 18.266], [3.2, 8.292, 24.917], [8.459, 9.885, 20.871], [8.31, 6.42, 20.75], [6.615, 2.585, 20.396], [7.152, 3.04, 24.549], [9.644, 5.935, 13.996], [8.486, 3.036, 20.788], [0.538, 4.601, 19.605], [0.757, 1.291, 24.977], [4.05, 7.313, 19.044], [3.2, 4.79, 24.915], [9.82, 1.29, 23.449], [0.422, 1.14, 19.27], [6.009, 8.294, 24.977], [5.682, 3.039, 23.159], [1.969, 0.035, 19.179], [7.878, 8.189, 19.746], [9.574, 10.102, 19.181], [5.243, 1.166, 19.652], [3.158, 6.542, 22.961], [4.777, 8.277, 14.756], [5.684, 6.542, 23.162], [4.567, 1.29, 23.449], [0.759, 4.793, 24.974], [3.089, 7.267, 16.737], [8.408, 10.041, 22.966], [7.155, 10.04, 24.549], [9.818, 4.791, 23.45], [8.45, 8.29, 24.922], [5.799, 4.523, 19.625], [0.759, 8.288, 24.975], [3.059, 6.7, 20.768], [10.302, 8.179, 18.996], [1.095, 0.916, 13.95], [1.67, 7.872, 19.842], [5.797, 0.273, 15.606], [9.075, 7.762, 17.236], [8.406, 6.54, 22.966], [0.434, 6.54, 23.155], [6.008, 4.79, 24.974], [4.56, 9.917, 18.824], [2.393, 5.299, 18.76], [4.571, 4.79, 23.445], [6.006, 1.29, 24.975], [3.153, 3.036, 22.962], [3.198, 1.292, 24.925], [4.43, 4.846, 21.185], [8.404, 3.044, 22.965], [1.453, 2.715, 20.024], [5.686, 10.042, 23.156], [1.894, 0.842, 12.422], [9.948, 3.081, 16.778], [10.165, 3.256, 15.067], [7.786, 4.672, 19.762], [3.14, 4.598, 16.107], [9.65, 2.931, 19.128], [8.111, 4.474, 14.345], [6.352, 2.864, 14.987], [5.256, 5.225, 17.839], [7.53, 7.737, 16.351], [10.356, 9.759, 15.617], [4.272, 9.861, 15.067], [3.052, 9.942, 16.361], [9.878, 6.267, 19.374], [7.896, 8.916, 15.119], [6.874, 1.674, 16.155], [9.41, 7.558, 11.996], [6.556, 10.241, 20.423], [8.471, 1.007, 15.843], [6.29, 8.236, 17.517], [6.323, 1.704, 17.84], [3.516, 5.669, 17.35], [1.856, 5.008, 21.103], [0.399, 8.289, 14.11], [0.355, 4.432, 17.434], [0.774, 1.494, 11.343], [4.31, 3.01, 19.266], [6.303, 6.433, 20.351], [8.174, 3.442, 16.766]]}, "run_times": ["melt and quench of 2 cells with the learned potential PET-MAD, 64 runs (173 atoms): 2,351 to 5,609 s each on 4 vCPUs (AMD EPYC, Intel Xeon).", "r²SCAN relaxation, 127 runs (173 atoms): 161 to 933 s each on 16 vCPUs (AMD EPYC, Intel Xeon).", "HSE06 single point, 4 runs (173 atoms): 524 to 1,061 s each on 16 vCPUs (AMD EPYC, Intel Xeon)."]}